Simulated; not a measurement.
{"formula": "MnAu3", "space_group": "P4/mmm", "property": "altermagnetism and spin splitting", "method": {"name": "r²SCAN", "program": "dft", "known_error": "Its classing of a given order agreed with a second analysis for all 137 antiferromagnets in our tests, so it is as sure as the calculated order and structure."}, "notes": ["The values leave out spin–orbit coupling.", "The remaining notes are on the crystal's structure and ground state.", "r²SCAN can give a metal moments that are too large, or that the real one lacks, and can choose the wrong order."], "structure": {"cell": {"a": 3.422, "c": 5.847}, "sites": [["Mn", "1a", 0, 0, 0], ["Au", "1b", 0, 0, 0.5], ["Au", "2h", 0.5, 0.5, 0.2404]], "relaxed_in": "r²SCAN", "starting_structure": "a calculated one from the Alexandria database"}, "values": {"is_altermagnet": false, "largest_spin_moment_within_a_sphere_μB": 4.25}, "ground_state": {"method": "r²SCAN", "program": "dft", "energy_above_hull_meV_per_atom": 25, "magnetic_order": "antiferromagnetic"}, "notes_on_the_results": {"notes": ["In the calculated order, spins are parallel out to 4.84 Å, and opposed in all of the Mn–Mn pairs at 5.85 Å and in all at 6.77 Å. The real crystal's pattern can be another.", "It isn't an altermagnet, since a translation takes one spin's atoms to the other's, which makes the two spins' bands the same at every k-point. None of the orders that were searched is one.", "The remaining notes are on the crystal's structure and ground state.", "The crystal's relaxation began in space group Pmmm with 4 atoms in the primitive cell, and ended within 0.03 Å of the higher symmetry of space group P4/mmm.", "Another structure of this formula, one from OQMD in space group Pmmn, lies 15 meV per atom below the crystal."]}}